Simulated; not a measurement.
{"formula": "RuBi4Br2", "space_group": "C2/m", "property": "Mössbauer parameters", "of": {"nucleus": "99Ru"}, "method": {"name": "r²SCAN+rVV10", "program": "dft", "known_error": "In our tests its isomer shifts missed 11 measured ones by 0.06 mm/s on average, of a range of 1.9."}, "notes": ["The parameters are for atoms at rest. Velocities are for the γ ray of 89.4 keV. The coupling is eQVzz, for the excited level's tabulated quadrupole moment Q of +231 mb (Stone, IAEA, INDC(NDS)-0833, 2021).", "The isomer shift is against Ru metal, from the density at the nucleus by a straight line that is fitted to the measured shifts of 11 sites. Four of those are complex ions, which we calculated in salts of our own choice. We haven't compared this nucleus's calculated couplings with measured ones.", "Spin–orbit coupling is left out, which can move the gradients at and beside Bi. In our tests it moved some heavy elements' by next to nothing, and Bi's in Bi₂Se₃ by over half.", "The remaining notes are on the crystal's structure and ground state.", "A crystal with this formula and space group has been made, but this one began from another, predicted structure, and needn't have the same arrangement of atoms.", "The ground state's two gaps alone don't show whether spin–orbit coupling has inverted the bands.", "Without spin–orbit coupling, the gap in r²SCAN+rVV10 of a compound of Pb, Bi or Po can be far wider than the real one, as it is in PbTe and Bi₂Te₃."], "caution": "The crystal's structure or ground state is in some doubt; see the notes after the results.", "structure": {"cell": {"a": 15.91, "b": 6.766, "c": 10.589, "beta": 129.49}, "sites": [["Ru", "4g", 0, 0.2092, 0], ["Bi", "4i", 0.0874, 0, 0.2843], ["Bi", "4i", 0.1723, 0, 0.0632], ["Bi", "4i", 0.3366, 0, 0.7788], ["Bi", "4i", 0.444, 0, 0.1377], ["Br", "4i", 0.1035, 0, 0.7274], ["Br", "4i", 0.3252, 0, 0.4288]], "relaxed_in": "r²SCAN+rVV10", "starting_structure": "a calculated one from the Alexandria database"}, "values": {"sites": {"Ru": {"isomer_shift_mm_per_s": -0.55, "quadrupole_coupling_mm_per_s": -0.26, "Vzz_1e21_V_per_m2": -3.37, "asymmetry": 0.53, "Vzz_axis": "along b (towards a neighbouring Ru)"}}}, "ground_state": {"method": "r²SCAN+rVV10", "program": "dft", "energy_above_hull_meV_per_atom": 0, "magnetic_order": "none"}, "notes_on_the_results": {"notes": ["By Löwdin's projections, Ru's d orbitals hold 7.55 electrons, and dxy + dx²−y² − (dxz + dyz)/2 − dz² is +0.05, with z along the axis of Vzz. These counts move charge from anions to cations, so they compare only between sites with like neighbours, and to about 0.03 electron. A positive imbalance makes Vzz more positive, but uneven p orbitals, which aren't counted, often outweigh it.", "The remaining notes are on the crystal's structure and ground state.", "The crystal's relaxation moved far from the starting structure."]}, "run_times": {"this_property": ["r²SCAN+rVV10 single point with electric field gradients (14 atoms, 96 k-points): 16 s on 16 vCPUs (Intel Xeon).", "r²SCAN+rVV10 single point (14 atoms, 96 k-points): 24 s on 16 vCPUs (Intel Xeon).", "Together these used 11 vCPU-minutes."]}}